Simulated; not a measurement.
{"formula": "K3PaV2Se6", "space_group": "C2/m", "property": "magnetic ground state among collinear orders", "method": {"name": "r²SCAN+rVV10", "program": "dft", "known_error": "On insulators without a U in our tests, it told rightly whether a magnet has a net moment or is an antiferromagnet in 124 of 135, missed measured ordered moments by 0.4 μB on average, and gave an order to 9 of 22 that really have none. Its competing phases and elements may have used any of our builds. Put on one zero, their energies agreed within 0.13 meV per atom in nine of ten, but about one magnetic run in fifty ended in another state."}, "notes": ["The moments are spins alone, and a site's is that within a sphere whose radius is about 0.4 of its atom's shortest bond.", "The values with spin–orbit coupling rest on a further run, with no atom moved and the spins started along c. All the others leave it out.", "Few compounds of Pa have been made, so a missing competing phase is likelier than usual.", "Without a U, the gap in r²SCAN+rVV10 of a compound with moments on an open d shell can be several times too narrow.", "With spin–orbit coupling a gap in r²SCAN+rVV10 is usually too narrow, so it needn't be nearer the real one than the gap without."], "caution": "Some of these results are doubtful; see the notes after them.", "values": {"magnetic_order": "antiferromagnetic", "kind_of_order_is_decided_in_this_method": true, "net_moment_μB_per_formula_unit": 0.0, "site_moments_μB": {"Pa": [0.1, -0.1], "V": [2.4, -2.4]}, "with_spin_orbit": {"sizes_of_spin_moments_μB": {"V": 2.41}}, "without_it_on_the_same_k_points": {"sizes_of_spin_moments_μB": {"V": 2.4}}, "list_of_orders": [{"order": "the ground state's order (spins opposed in 2/3 of the V–V pairs at 3.94 Å and none at 7.91 Å)", "energy_meV_per_magnetic_atom": -0.9}, {"order": "spins opposed in none of the V–V pairs at 3.94 Å and all at 7.91 Å (0.4 μB on Pa)", "energy_meV_per_magnetic_atom": -0.7}, {"order": "spins opposed in 2/3 of the V–V pairs at 3.94 Å and all at 7.91 Å", "energy_meV_per_magnetic_atom": -0.7}, {"order": "spins opposed in 2/3 of the V–V pairs at 3.94 Å and half at 7.91 Å", "energy_meV_per_magnetic_atom": -0.4}, {"order": "parallel spins (0.4 μB on Pa)", "energy_meV_per_magnetic_atom": 0}]}, "structure": {"cell": {"a": 6.786, "b": 11.821, "c": 7.936, "beta": 106.78}, "sites": [["K", "2a", 0, 0, 0], ["K", "4g", 0, 0.336, 0], ["Pa", "2d", 0, 0.5, 0.5], ["V", "4h", 0, 0.1686, 0.5], ["Se", "4i", 0.2184, 0, 0.6954], ["Se", "8j", 0.2393, 0.3276, 0.699]], "relaxed_in": "r²SCAN+rVV10", "starting_structure": "a calculated one from the Alexandria database"}, "ground_state": {"method": "r²SCAN+rVV10", "program": "dft", "energy_above_hull_meV_per_atom": 0}, "notes_on_the_results": {"notes": ["By their coarse meshes of k-points, the list's energies can be several meV off.", "Spins are opposed in all of the V–V pairs at 3.90 Å and in none at 3.99 Å.", "This is the lowest state found from 18 collinear starts. The list's distances and energies, per V, are from rougher runs with fewer k-points, on the structure relaxed from parallel spins. With the two compared states relaxed and with the full k-points, this state lies 4.4 meV per V below parallel spins. The list leaves out further states, from +1.7 up.", "The ground state's band edges weren't searched for again with spin–orbit coupling, so its gap with that may be too wide."]}}